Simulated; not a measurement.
{"formula": "Sc5Si3", "space_group": "P6_3/mcm", "property": "relaxed structure and ground state", "method": {"name": "vdW-DF-cx", "program": "VASP 6.6.1", "in_general": "The crystal is relaxed with density functional theory in VASP, a plane-wave PAW code, using vdW-DF-cx, a nonlocal van der Waals functional, with spin. DFT starts from a learned potential's guess (PET-MAD or PET-OMat) where that lies near the starting structure, and from the starting structure too where the guess goes far. A few collinear magnetic orders are tried wherever a moment survives, and the relaxation keeps the starting symmetry unless such an order lowers it. All this is at 0 K, for perfectly ordered crystals, without zero-point energy, spin–orbit coupling or a Hubbard U. VASP gives the energies, forces and stresses, and our own optimiser moves the atoms and the cell, with the stress corrected for the finite cutoff."}, "structure": {"cell": {"a": 7.842, "c": 5.762}, "sites": [["Sc", "4d", "1/3", "2/3", 0], ["Sc", "6g", 0.2412, 0, 0.25], ["Si", "6g", 0.6046, 0, 0.25]], "relaxed_in": "vdW-DF-cx", "starting_structure": "a calculated one from the Materials Project", "before_relaxation": {"space_group": "P6_3/mcm", "cell": {"a": 7.895, "c": 5.845}, "sites": [["Sc", "4d", "1/3", "2/3", 0], ["Sc", "6g", 0.2415, 0, 0.25], ["Si", "6g", 0.6053, 0, 0.25]]}}, "values": {"volume_Å3_per_atom": 19.18, "density_g_per_cm3": 3.34, "formation_energy_eV_per_atom": -0.823, "band_gap_eV": 0.0, "magnetic_order": "none"}, "notes_on_the_results": {"notes": ["Relaxed Sc₅Si₃: space group P6_3/mcm, 16 atoms in the primitive cell, 19.18 Å³ per atom, 3.34 g/cm³", "Neighbours: Sc1 has 6 Si at 2.81 Å and 8 Sc (2 at 2.88 and 6 at 3.36 Å). Sc2 has 5 Si (2 at 2.71, 1 at 2.85 and 2 at 3.12 Å) and 10 Sc (2 at 3.28, 4 at 3.36 and 4 at 3.45 Å). Si has 9 Sc at 2.71 to 3.12 Å. The shortest Si–Si distance is 3.32 Å.", "Formation energy: −0.823 eV per atom, from hcp Sc (space group P6_3/mmc) and Si (space group Fd-3m).", "Magnetism: no moments. No lower state came from starting with parallel spins.", "Band gap (vdW-DF-cx): none, so it is a metal. The density of states at the Fermi level, averaged over about 0.1 eV, is 0.63 per eV per atom."]}, "run_times": {"this_calculation": ["VASP, vdW-DF-cx single point, 4 runs (16 atoms): from 67 s (96 k-points, light settings) to 4.0 min (36 k-points, spin-polarised, light settings) on 32 vCPUs (AMD EPYC), summing to 9.7 min.", "The learned potential PET-OMat, finite-difference Hessian to precondition DFT's relaxation (16 atoms): 11 s on 4 vCPUs (AMD EPYC).", "VASP, vdW-DF-cx relaxation (16 atoms, 80 k-points, 3 steps): 3.4 min on 32 vCPUs (AMD EPYC).", "VASP, vdW-DF-cx single point with band energies (16 atoms, 175 k-points, bands at 64 k-points): 3.3 min on 32 vCPUs (Intel Xeon).", "Together these used 8.8 vCPU-hours."]}}